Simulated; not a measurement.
{"formula": "ScZnIn2", "space_group": "Cmcm", "property": "optical response and colour of a metal", "method": {"name": "r²SCAN", "program": "dft", "known_error": "In our tests on 21 metals, its reflectance near 633 nm missed the measured one by 4 percentage points in the median, but by 19 to 28 in copper, TiN and AuAl₂, and in an earlier test by 38 in VN."}, "notes": ["The spectrum is that of independent particles, without local fields or spin–orbit coupling. The free electrons' damping isn't calculated, but taken as 0.1 eV. The transitions between bands are smeared by 0.1 eV, and their lifetimes, which would smooth peaks and dips, are left out.", "A reflectance is a flat surface's at normal incidence, and the colour is that of its mirror reflection in daylight. They and ε are means over polarisations. The film is free-standing and has that mean ε, and the sunlight is AM1.5G. The sphere is far smaller than the wavelength, and a value for a range is a mean over photon energy. The dip is the lowest clear local minimum from 390 to 750 nm, and its place is only rough.", "The lowest plasmon is taken as the first energy at which ε₁ rises through zero with an ε₂ under 2, or under 5 if that zero is sharp. The strongest peak of energy loss can lie far higher. Over 8 eV ε₁ often grazes zero, so the plasmon can be many eV wide, and another zero could have counted. Its energy hasn't been tested against measurement."], "values": {"unscreened_plasma_energy_of_free_electrons_eV": 4.51, "least_unscreened_plasma_energy_over_polarisations_eV": 4.44, "polarisation_of_plasmon_and_onset": "none, as they are those of the mean ε", "lowest_plasmon_eV": 12.49, "interband_onset_eV": null, "reflectance_percent": {"450 nm": 55, "550 nm": 65, "633 nm": 66, "650 nm": 65}, "permittivity_at_633_nm": {"ε1": -8.3, "ε2": 31}, "dip_in_reflectance": {"wavelength_nm": 420, "reflectance_percent": 53}, "interband_ε2": {"0.5 eV": 48, "0.75 eV": 42, "1 eV": 45, "1.25 eV": 51, "1.5 eV": 40, "2 eV": 30, "3 eV": 16, "5 eV": 7.3}, "plasmonic_quality_−ε1/ε2_at_633_nm": 0.27, "colour_CIELAB": {"L*": 84, "a*": -2, "b*": 8, "C*": 8}, "sunlight_absorbed_by_an_opaque_piece_percent": 36, "daylight_through_a_10_nm_film_percent": 17, "width_of_hyperbolic_range_eV": 0.0, "absorption_of_a_small_sphere_in_water_um2_per_um3": {"400 to 700 nm": 14, "700 to 1350 nm": 3.4}, "mean_interband_ε2_from_800_to_2500_nm": 45}, "structure": {"cell": {"a": 6.241, "b": 10.453, "c": 5.019}, "sites": [["Sc", "4c", 0, 0.1646, 0.25], ["Zn", "4c", 0, 0.6697, 0.25], ["In", "8g", 0.2401, 0.4134, 0.25]], "relaxed_in": "r²SCAN", "starting_structure": "a calculated one from the Open Quantum Materials Database"}, "ground_state": {"method": "r²SCAN", "program": "dft", "energy_above_hull_meV_per_atom": 65, "magnetic_order": "none"}, "notes_on_the_results": {"notes": ["The free electrons' plasma energy is 4.51 eV (4.5 along a, 4.5 along b and 4.4 along c). The mean ε₁ first rises through zero at 0.77 eV, but with an ε₂ of 46 that is too damped to count as a plasmon. The lowest zero that is sharp, or has little loss, is the plasmon at 12.49 eV.", "Up to 8 eV, the mean ε₂ of the transitions between bands has a local peak of 51 at 1.2 eV. It is already over 1 at 0.3 eV, the lowest energy that is looked at, so no onset is given. A clear window, in which it stays under 1 just above the plasmon, is looked for only where the plasmon lies under 5 eV.", "The absorption of a small sphere of it in water has no strong, clear peak between 0.5 and 5 eV, but rises to 51 μm² per μm³ by 5 eV. The sphere's plasmon needs ε₁ near −3.5 and a small ε₂.", "From 0.98 eV to 1.32 eV, ε₁ is negative for one polarisation and positive for another, and that is the widest of several such stretches. But to count as hyperbolic it has to be larger in size than ε₂ in both, and no such range is 0.05 eV wide. Within that stretch it comes nearest at 1.26 eV, where ε is 5.5 + 53i along a, 7.6 + 57i along b and −5.5 + 46i along c.", "The remaining notes are on the crystal's structure and ground state.", "The crystal lies 65 meV per atom above another structure of this formula, one from Alexandria in space group P4/mmm."]}, "run_times": {"this_property": ["r²SCAN single point with independent-particle optics (8 atoms, 360 k-points, 180-point k-mesh for the optics, 109 bands, k·p interpolation between the k-points): 2.5 min on 4 vCPUs (Intel Xeon)."]}}